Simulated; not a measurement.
{"formula": "FeAlTiO5", "space_group": "Cmc2_1", "property": "effective masses", "method": {"name": "r²SCAN+U without spin–orbit coupling or phonons, as the bare bands' conductivity masses, averaged over each edge's carriers at 300 K", "program": "The DFT code and BoltzTraP2 26.3.1"}, "notes": ["A carrier's mass is the harmonic mean over directions.", "The distance to the next band is the least at one k-point, among the states within 0.1 eV of the edge.", "The masses are averaged over magnetic domains.", "The moments are held in their order, which a real crystal may have lost at 300 K. Another order, even of nearly the same energy, can halve or double a heavy mass.", "These masses can depend strongly on the U, and with the same U two codes differed by a quarter in one of our tests. Real carriers in such a crystal may hop as small polarons, which are left out.", "The remaining notes are on the crystal's structure and ground state.", "In our tests on oxides, the gap in r²SCAN with a U missed measured ones by 0.5 eV on average, and was about as often too wide as too narrow.", "r²SCAN+U can choose the wrong magnetic order, or give one to a crystal that really has none."], "caution": "Some of these results are doubtful; see the notes after them.", "values": {"electron_mass_mₑ": 6.4, "electron_masses_by_direction_mₑ": {"along c": 4.2, "along b": 6.5, "along a": 13}, "electron_density_of_states_mass_mₑ": 7.6, "effective_density_of_conduction_states_at_300_K_per_cm3": 5.2e+20, "distance_to_the_next_conduction_band_of_its_spin_eV": 0.0, "hole_mass_mₑ": 3.8, "hole_masses_by_direction_mₑ": {"along b": 2.3, "along a": 3.9, "along c": 9.3}, "hole_density_of_states_mass_mₑ": 5.0, "effective_density_of_valence_states_at_300_K_per_cm3": 2.8e+20, "distance_to_the_next_valence_band_of_its_spin_eV": 0.0}, "structure": {"cell": {"a": 3.699, "b": 9.676, "c": 9.662}, "sites": [["Fe", "4a", 0, 0.1381, 0], ["Al", "4a", 0, 0.1886, 0.3215], ["Ti", "4a", 0, 0.1321, 0.6359], ["O", "4a", 0, 0.0482, 0.1908], ["O", "4a", 0, 0.0537, 0.4549], ["O", "4a", 0, 0.2558, 0.8159], ["O", "4a", 0, 0.3039, 0.4912], ["O", "4a", 0, 0.314, 0.1575]], "relaxed_in": "r²SCAN+U (U = 2.5 eV on Fe and 1.4 eV on Ti)", "starting_structure": "a calculated one from the Materials Project"}, "ground_state": {"method": "r²SCAN+U", "program": "dft", "energy_above_hull_meV_per_atom": 37, "magnetic_order": "antiferromagnetic"}, "notes_on_the_results": {"notes": ["The magnetic cell is twice as large as the crystal's primitive cell. That folds the bands, so the next band can be the same one, brought from another wavevector."], "on_the_method": {"known_error": "We have no test on magnets or on bands as narrow as its electrons' and holes', whose masses depend strongly on the functional and the U, and whose real carriers often hop as small polarons."}}, "run_times": {"this_property": ["r²SCAN+U single point with band energies, 6 runs (32 atoms, 108 k-points, spin-polarised): from 38 s (bands at 2 k-points) to 3.9 min (bands at 320 k-points) on 16 vCPUs (AMD EPYC), summing to 14 min.", "BoltzTraP2, band interpolation and Boltzmann transport (32 atoms, 20 bands, 462 irreducible k-points): 9 s on 4 vCPUs (Intel Xeon).", "Together these used 3.9 vCPU-hours."]}}